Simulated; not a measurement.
{"formula": "Sr5Nb4O15", "space_group": "P-3c1", "property": "a calculation that gave no result", "of": {"calculation": "a search for hops in a learned potential", "settings": {"ion": "O", "by": "interstitial"}}, "method": {"name": "a search for hops in a learned potential, for the crystal as relaxed in r²SCAN", "program": "UPET 0.3.1, and the DFT code"}, "notes": ["The remaining notes are on the crystal's structure and ground state.", "In a wide-gap oxide of Ti, V, Nb, Ta, Mo or W, the gap in r²SCAN is typically 0 to 15% below the measured edge of absorption, by our tests."], "structure": {"cell": {"a": 5.671, "c": 22.955}, "sites": [["Sr", "2a", 0, 0, 0.25], ["Sr", "4d", "1/3", "2/3", 0.0297], ["Sr", "4d", "1/3", "2/3", 0.3584], ["Nb", "4c", 0, 0, 0.0906], ["Nb", "4d", "1/3", "2/3", 0.1972], ["O", "6f", 0.4571, 0, 0.25], ["O", "12g", 0.1025, 0.3322, 0.4444], ["O", "12g", 0.12, 0.3321, 0.6539]], "relaxed_in": "r²SCAN", "starting_structure": "a measured one from the Crystallography Open Database"}, "ground_state": {"method": "r²SCAN", "program": "dft", "energy_above_hull_meV_per_atom": 0, "magnetic_order": "none"}, "notes_on_the_results": {"notes": ["No barrier is given for interstitial O, since the search in the learned potential failed to reach the saddle of a hop that may decide the barrier, and a second search, in PET-OMat, gave no sound path either. So DFT had no sound path to calculate. The search ran in the learned potential PET-MAD, in a supercell of 144 atoms that repeats every 9.8 Å, with the crystal's lattice held. The interstitial and its saddles were then relaxed again in a cell of 288 atoms (9.8 Å), whose energies are given. The potential has no notion of charge. The interstitial can rest in several forms. Form A is at (0.14, 0.66, 0.13), with 1 Nb at 2.03 Å and 1 O at 1.46 Å. Form B, which is 0.06 eV higher, is at (0.60, 0.08, 0.24), with 2 Nb at 2.12 to 2.32 Å and 1 O at 1.46 Å. Form C, which is 0.11 eV higher, is at (0.35, 0.02, 0.08), with 1 Nb at 2.02 Å and 1 O at 1.46 Å. Form D, which is 0.16 eV higher, is at (0.31, 0.33, 0.18), with 1 Nb at 2.01 Å and 1 O at 1.46 Å. Form E, which is 0.21 eV higher, is at (0.00, 0.25, 0.03), with 1 Nb at 2.05 Å and 1 O at 1.45 Å. Form F, which is 0.22 eV higher, is at (0.18, 0.51, 0.13), with 1 Nb at 1.97 Å and 1 O at 1.47 Å. Energies are counted from the interstitial's lowest form. The interstitial's lowest hops are one from form D to form F, in which 2 atoms move together, by 1.25 and 0.82 Å, with its saddle at 0.26 eV; one from form B to form B, in which 2 atoms move together, by 0.76 and 0.76 Å, at 0.28 eV; one from form A to form D, in which 2 atoms move together, by 0.99 and 0.82 Å, at 0.39 eV; one from form C to form E, in which 2 atoms move together, by 0.79 and 0.77 Å, at 0.67 eV; one from form A to form D, in which 2 atoms move together, by 2.77 and 0.99 Å, at 1.10 eV. Of 77 candidate hops, 10 were followed to a saddle. The search dropped 12 of the 77 beforehand, for lying over about 5 eV halfway or for sliding to another resting place. As the potential relaxes them, without DFT, the hops that it followed to a saddle cross the crystal in the ab plane at 1.12 eV, which is at best an upper limit. That figure doesn't count as a value. Halfway along, and roughly relaxed by the potential in the smaller cell, one hop whose saddle wasn't reached lies at 0.15 eV. The search broke down there, so that is no result. Its band had its highest image at 24.37 eV when given up, which is no result either. The search was then repeated with PET-OMat as the potential. As the potential relaxes them, without DFT, the hops that it followed to a saddle cross the crystal in the ab plane at 0.58 eV, which is at best an upper limit. That figure doesn't count as a value. Halfway along, and roughly relaxed by the potential in the smaller cell, one hop whose saddle wasn't reached lies at 0.24 eV. The search broke down there, so that is no result. Every barrier, place, length and energy here, but the perfect crystal's, comes from structures that the learned potential relaxed and DFT didn't. Fixed settings of the search for hops, unless a run says otherwise: BFGS relaxes the defect's forms to 0.015 eV/Å or for 150 steps, whichever comes first. Each hop is first relaxed halfway along, in up to 5 of the roomiest ways past the atoms in between. Only hops that may bear on a barrier, and a few more, get a band, by one of those ways. Another way gets one only if its middle lies below that band's top, so a lower way can be missed. A band starts with 5 to 9 images between its ends, and has springs of 1 eV/Å² and the improved tangent. FIRE moves it to 0.3 eV/Å or for 25 steps, and then, with its top image climbing and looser limits for the others, to 0.04 eV/Å or for 80 steps. A band that passes a resting place is split there. A top image that hasn't settled is then moved on its own, by BFGS. A hop is given up if its ends relax to other places, if over 0.12 eV/Å is left on its top image, or if an atom jumps over 2.2 Å between images. In a larger cell BFGS relaxes each form and saddle to 0.01 eV/Å or for 110 steps, with a saddle kept from moving along its unstable mode, or along its band if none is found. It counts as lost there if its fastest atom's distance to one of its 4 nearest neighbours changes by over 0.3 Å. Any band still running 120 minutes into the search is stopped, and so is any relaxation at 180 minutes. Fixed settings of the denser bands in PET-MAD: up to 12 hops that still have no saddle, and may decide the easiest path or the barrier that was asked for, get such bands from two starts, and keep the lower. Those have 7 to 35 images between their ends, whatever number the run has set, and springs of 5 eV/Å². FIRE moves them whole for up to 250 steps, and only then do their top images climb, by BFGS. They are given up 220 minutes into the search, and in this potential the search's other two limits on time are 180 minutes longer than usual. Within one search, any second potential only recalculates the energies, with no atom moved, and its figures aren't given here."]}, "run_times": {"this_calculation": ["The learned potential PET-MAD, relaxations and nudged elastic bands for an interstitial's hops, then single points of the smaller cell in PET-OMat (145 atoms, at least 10 paths, minima and saddles relaxed again with 289 atoms): 5.1 h on 16 vCPUs (AMD EPYC).", "The learned potential PET-OMat, relaxations and nudged elastic bands for an interstitial's hops, then single points of the smaller cell in PET-MAD (145 atoms, at least 24 paths, minima and saddles relaxed again with 289 atoms): 4.5 h on 16 vCPUs (AMD EPYC).", "Together these used 154 vCPU-hours."]}}